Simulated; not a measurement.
{"film": "amorphous In–Zn oxide (In:Zn = 5:1)", "defect": "one H in an oxygen vacancy", "method": "Plane-wave PAW DFT in VASP 6.6.1, with the potentials In_d, Ga_d_GW, Zn, O and H, at 450 eV, in a periodic amorphous cell of about 72 metal atoms, made self-consistent at the one k-point (¼, ¼, ¼). Each run begins with a rough one in PBEsol, which in a charged cell gives a BRMIX warning, as it starts from neutral atoms. Every run is a single point at a structure that r²SCAN relaxed in our DFT code, in a cell that a learned potential had quenched. A defect's structure is a minimum from a search about one site. It needn't be the lowest there, nor its charge the stable one. The cell has one defect for about 100 O, and a uniform background cancels any charge. Its O are matched to the perfect film's by the least movement, which also names any vacant site, and a distance from the defect is from the nearest of that site and its H. r²SCAN and LAK are meta-GGAs, and HSE06 is a screened hybrid. A quadrupole coupling, as NMR sees it, is C_Q = eQV_zz/h, where V_zz is the largest principal value in size of the electric field gradient at the nucleus, with the atoms at rest and no spin. η is that tensor's asymmetry, from 0 to 1, and near 1 the sign of C_Q means little. Q is 2.85783 for ²H, −25.58 for ¹⁷O, 772 for ¹¹⁵In, 107 for ⁷¹Ga and 122 for ⁶⁷Zn, in mb (Pyykkö, Mol. Phys. 116, 1328, 2018), the last good to 8%. The cores are frozen, so their polarisation is left out. The atoms described are any H, any hydroxyl's O, the nearest metal to any H on metal and, where electrons are trapped, the nearby metal or pair of metals whose spheres gain most s electrons in r²SCAN. Beside an H, those must also match the metals that hold the electrons in our DFT code. If that leaves no O or no metal, the most changed one is added, which is that within 4 Å whose 1s level the defect moves most, up or down. In, Ga and Zn count as bonded to O within 2.65, 2.35 and 2.5 Å, and to H within 2.45, 2.2 and 2.25, and H to O within 1.3.", "film's_making": "The film is modelled by 7 cubic, periodic and stoichiometric cells of 174 atoms, with no surface and no hydrogen of their own. A learned potential cooled each from a melt, at 30 K/ps from 1,900 to 700 K, at no pressure. Most compositions were cooled more slowly, but those like this one then tend to crystallise. 1 more of this film's cells was dropped for beginning to crystallise. r²SCAN relaxed the cells to zero pressure, though a cube keeps a shear stress of about 1 GPa, and aged them: it put a vacancy (neutral, and +2) or a proton at each O, or a hydride beside each metal atom, relaxed, undid that and relaxed again, and kept any form that was over 0.04 eV lower with no O–O or metal–metal bond. A wider search can still find lower ones. A sputtered or ALD film isn't made so, and its structure may differ.", "known_errors": "Against PySCF's r²SCAN with all electrons in 11 small molecules, the gradients at In, Ga and Zn were on average 10 to 12% too small with the usual potentials, and 2 to 4% with semicore ones, which free the next s and p shells. With either they were about 4% too small at O, and 3% too large at H. In four cells of amorphous InGaZnO₄, semicore potentials raised In's by 10%, Ga's by 9% and Zn's by 4%. No value here is corrected for that. In five defects' cells with the usual potentials, a cutoff of 600 eV or four k-points moved an element's in r²SCAN by under 1% on average. No larger cell was tried, and no second code has repeated a film.", "lab_check": "Against seven measured couplings of Zn, Ga and O in crystalline oxides and hydroxides, r²SCAN's median miss was 20%, which misses our bar of 15%, LAK's 20% and HSE06's 18%. r²SCAN's were 20 to 26% too small at three Ga, 43% at the one Zn, and up to 17% too large at three O. With semicore potentials, which we tried afterwards, its median miss was 18%. We found none at In or H, or in a film.", "series": "Quadrupole couplings: single H atoms in oxygen vacancies in amorphous In–Zn oxide (In:Zn = 5:1)", "cell": {"name": "cell 1, site 137", "atoms_with_no_defect": "In60 Zn12 O102", "side_Å": 13.3, "film's_density_g/cm³": 6.63}, "charge": "−1", "hydrogen_is": "H on metal", "metals_about_the_vacant_site_in_the_perfect_film": "In3", "atoms_within_4_Å_of_the_defect_or_described_below,_by_their_numbers_in_this_cell,_xyz_in_Å": "the vacant site: 0.95 3.10 1.81; H 173: 0.00 0.00 0.00; In 50: -1.70 -0.03 -0.78; In 40: 0.66 3.02 3.73; In 15: 0.00 1.35 1.46; O 113: 1.86 1.51 0.36; In 27: 3.22 3.19 0.93; O 80: -2.31 -0.84 1.05; O 78: -2.00 1.77 0.42; O 141: 1.76 -2.02 0.41; In 19: 0.03 5.21 0.37; O 100: 1.07 -0.32 2.50; In 21: 0.72 -2.35 -1.36; Zn 64: 0.35 -2.09 1.93; O 156: -1.09 -1.61 -2.14; O 92: 2.21 5.01 0.01; O 165: 0.26 3.67 -1.03; O 145: 1.52 -0.72 -2.49; In 39: 2.55 0.93 -1.59; O 105: -0.98 4.55 3.85; O 85: -1.43 1.06 -2.64; In 35: 2.91 -0.34 1.27; O 152: 1.79 4.63 4.55; O 147: -1.42 1.26 3.09; O 166: 0.81 6.43 2.07; O 158: 3.87 1.47 2.06; O 163: 3.86 4.83 2.11; O 135: 2.11 1.53 4.63; O 124: -0.65 -3.40 0.09; O 102: -1.99 5.08 1.01; In 7: -0.14 -0.34 -3.64; O 164: 3.69 -0.53 -0.67; In 20: -3.26 0.75 2.04; O 111: -3.57 -0.59 -1.63; Zn 70: -2.60 4.58 2.87", "about_this_form": ["This form is a minimum in r²SCAN, but not in HSE06. Relaxing it in HSE06 in our DFT code led to another structure, with a move of 0.8 Å and a formation energy about 0.2 eV lower. All values here, HSE06's included, are at r²SCAN's structure.", "A wider search in r²SCAN has since found a lower form at this site and charge.", "In r²SCAN this form's highest filled level lies over the conduction edge or within 0.3 eV of it, so in a larger cell the band may take its electrons.", "Its H is bonded as at charge +1, and metals nearby trap the two further electrons. Except in Ga-rich films with no In, such forms nearly always lie over their site's form at +1 in HSE06, even with the Fermi level at the conduction edge."], "nuclei": [{"nucleus": "²H of atom 173", "is": "an H on metal", "neighbours_(and_how_many_O_each_metal_has)": "In at 1.87 Å (5 O), In at 1.99 Å (4 O); nearest O at 2.43 and 2.67 Å", "C_Q_MHz": {"r²SCAN": 0.036, "LAK": 0.038, "HSE06": 0.037}, "η": {"r²SCAN": 0.88, "LAK": 0.89, "HSE06": 0.88}}, {"nucleus": "¹⁷O of atom 80", "is": "the most changed O within 4 Å", "neighbours_(and_how_many_O_each_metal_has)": "In at 2.06 Å (6 O), In at 2.09 Å (5 O), In at 2.11 Å (6 O)", "from_the_defect_Å": 2.67, "in_the_perfect_film": "In at 2.13 Å (6 O), In at 2.17 Å (6 O), In at 2.20 Å (6 O)", "moved_from_there_Å": 0.53, "in_the_perfect_film_in_r²SCAN": {"C_Q_MHz": 2.07, "η": 0.89}, "C_Q_MHz": {"r²SCAN": 3.82, "LAK": 3.47, "HSE06": 4.09}, "η": {"r²SCAN": 0.59, "LAK": 0.64, "HSE06": 0.56}}, {"nucleus": "¹¹⁵In of atom 50", "is": "the nearest metal to an H on metal", "neighbours": "O at 2.09, 2.13, 2.18, 2.18 and 2.18 Å; H at 1.87 Å; nearest metal In at 3.13 Å", "from_the_defect_Å": 1.87, "in_the_perfect_film": "O at 2.13, 2.14, 2.15, 2.16, 2.19 and 2.24 Å; nearest metal In at 2.98 Å", "moved_from_there_Å": 0.19, "in_the_perfect_film_in_r²SCAN": {"C_Q_MHz": -163, "η": 0.42}, "C_Q_MHz": {"r²SCAN": 152, "LAK": 152, "HSE06": 160}, "η": {"r²SCAN": 0.78, "LAK": 0.77, "HSE06": 0.8}}, {"nucleus": "¹¹⁵In of atom 40", "is": "a metal with a share of the trapped electrons", "neighbours": "O at 2.13, 2.25, 2.26 and 2.40 Å; nearest metal In at 2.89 Å", "from_the_defect_Å": 1.94, "in_the_perfect_film": "O at 2.13, 2.17, 2.18, 2.22, 2.23 and 2.31 Å; nearest metal Zn at 3.11 Å", "moved_from_there_Å": 0.26, "s_electrons_gained_in_r²SCAN": 0.17, "in_the_perfect_film_in_r²SCAN": {"C_Q_MHz": -24, "η": 0.2}, "C_Q_MHz": {"r²SCAN": -221, "LAK": -234, "HSE06": -239}, "η": {"r²SCAN": 0.81, "LAK": 0.73, "HSE06": 0.78}}], "other_atoms_within_4_Å": {"columns": "the atom (and its neighbours), its distance from the defect in Å, C_Q in MHz in the perfect film in r²SCAN, the same here in r²SCAN, LAK and HSE06, and η here in r²SCAN", "rows": ["In 15 (4 O and 1 H, was 5 O) 1.99 -279 188 188 200 0.89", "O 113 (In4, was In3) 2.33 5.37 2.63 2.37 2.69 0.91", "In 27 (5 O) 2.43 134 259 255 272 0.42", "O 78 (In4) 2.70 -2.01 -2.65 -2.55 -2.76 0.69", "O 141 (In3Zn) 2.71 3.97 3.75 3.63 3.88 0.54", "In 19 (5 O, was 6 O) 2.71 225 233 230 247 0.48", "O 100 (In3Zn) 2.74 2.04 2.12 2.06 2.22 0.89", "In 21 (5 O) 2.81 224 240 236 252 0.55", "Zn 64 (5 O) 2.87 30.6 33.9 34.7 34.2 0.70", "O 156 (In3Zn) 2.89 0.93 1.21 1.18 1.21 0.85", "O 92 (In4) 2.91 -1.36 1.20 1.13 -1.34 0.95", "O 165 (In3) 2.98 4.68 4.26 -3.93 4.52 0.98", "O 145 (In3) 3.01 3.71 4.29 3.86 4.54 0.22", "In 39 (5 O) 3.15 -231 316 309 334 0.82", "O 105 (In2Zn2) 3.16 -2.33 -2.42 -2.36 -2.50 0.13", "O 85 (In4) 3.19 -2.26 -2.19 -2.07 -2.31 0.96", "In 35 (7 O, was 6 O) 3.19 236 214 212 222 0.54", "O 152 (In3) 3.25 5.19 5.04 4.63 5.34 0.55", "O 147 (In3, was In4) 3.26 -4.26 -4.70 -4.31 -4.90 0.91", "O 166 (In4) 3.35 1.02 1.31 1.25 1.38 0.45", "O 158 (In4) 3.35 2.95 2.80 2.69 2.87 0.30", "O 163 (In3) 3.40 6.15 6.18 5.67 6.50 0.70", "O 135 (In4) 3.42 1.54 1.23 1.14 1.40 0.89", "O 124 (In4Zn) 3.47 -1.27 1.42 1.29 1.55 0.92", "O 102 (In3Zn) 3.64 -2.57 -2.82 -2.65 -2.98 0.56", "In 7 (5 O) 3.66 -235 -219 -217 -232 0.14", "O 164 (In3) 3.79 7.89 7.37 7.01 7.63 0.26", "In 20 (6 O) 3.92 -204 139 137 147 0.08", "O 111 (In3Zn) 3.97 -1.97 -1.72 -1.57 -1.88 0.94", "Zn 70 (4 O) 3.99 -17.1 -18.6 -18.9 -19.6 0.47"]}, "run_times": ["r²SCAN ground state, with core levels and field gradients, in VASP, 2 runs (174 atoms): 589 to 740 s each on 16 vCPUs (AMD EPYC).", "LAK ground state, with core levels and field gradients, in VASP (174 atoms): 655 s on 16 vCPUs (AMD EPYC).", "HSE06 ground state, with core levels and field gradients, in VASP (174 atoms): 3,247 s on 16 vCPUs (AMD EPYC)."]}